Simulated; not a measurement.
{"formula": "LiP", "space_group": "P2_1/c", "property": "lattice thermal conductivity", "of": {"temperature_K": 300}, "method": {"name": "the phonons' Boltzmann equation with three-phonon, four-phonon and isotope scattering, and wave-like tunnelling between branches, on forces from r²SCAN", "program": "The DFT code, phono3py 4.13 and FourPhonon 1.3, with our own scripts for the force constants", "known_error": "In our test of r²SCAN near 300 K on 7 crystals with such strongly damped phonons, it was typically a factor of 1.4 from the measured value, and mostly too low."}, "notes": ["The conductivity is a mean over directions, for the perfect lattice as it is at 0 K, whether or not that survives to this temperature.", "The force constants were fitted to the forces in 86 randomly displaced supercells, with Born charges found by perturbation theory with r²SCAN.", "The strongest bonds set the cubic forces' share, which says little of a loosely held atom.", "The carriers' medians are weighted by the heat that each mode carries, and that of the free path needn't be the product of the other two. These medians follow whichever modes still carry the heat, so more scattering can raise them.", "The carriers' speed along a direction is only its part that way, and the figures that name no direction are of the mean.", "Branches are counted from the lowest at each wavevector.", "The phonons' mesh has 495 wavevectors, and a listed mode's share of the heat is that of all its equivalent wavevectors together. The modes nearest Γ also stand for the longer waves that the mesh misses, so their shares, and those of the lowest frequencies, depend on the mesh.", "Tunnelling between branches is in the conductivity, and is left out of the shares of the heat and of the medians.", "An element's sites are numbered in the order in which the structure lists them.", "Wavevectors q are in the reciprocal axes of the conventional cell.", "The remaining notes are on the crystal's structure and ground state.", "The gap in r²SCAN is typically 20 to 30% too narrow, by our tests."], "caution": "Some of these results are doubtful; see the notes after them.", "structure": {"cell": {"a": 5.602, "b": 4.948, "c": 10.236, "beta": 117.98}, "sites": [["Li", "4e", 0.2159, 0.1132, 0.329], ["Li", "4e", 0.2266, 0.6587, 0.5308], ["P", "4e", 0.3059, 0.157, 0.6127], ["P", "4e", 0.3167, 0.6057, 0.2923]], "relaxed_in": "r²SCAN", "starting_structure": "a measured one from the Crystallography Open Database"}, "values": {"conductivity_W_per_m_K": 2.1, "conductivity_by_axis_W_per_m_K": {"a": 1.8, "b": 3.0, "c": 1.5}, "principal_conductivities_W_per_m_K": [1.5, 1.9, 3.0], "isotopically_pure_conductivity_W_per_m_K": 2.1, "conductivity_in_100_nm_grains_W_per_m_K": 1.8, "conductivity_by_axis_within_one_100_nm_grain_W_per_m_K": {"a": 1.5, "b": 2.6, "c": 1.3}, "frequency_below_which_heat_is_carried_in_100_nm_grains_cm-1": {"50%": 79, "90%": 178}, "percent_of_heat_by_the_lowest_three_branches_in_100_nm_grains": 68, "lattice_thermal_diffusivity_mm2_per_s": 0.93, "isochoric_heat_capacity_MJ_per_m3_K": 2.29, "heat_carriers": {"median_free_path_nm": 12, "median_speed_km_per_s": 3.4, "median_lifetime_ps": 3.1, "percent_of_heat_capacity_that_carries_half_the_heat": 0.77}, "heat_carriers_along_the_best_direction": {"median_speed_km_per_s": 2.7, "median_lifetime_ps": 2.5, "percent_of_heat_capacity_that_carries_half_the_heat": 0.68}, "heat_carriers_along_the_worst_direction": {"median_speed_km_per_s": 2.3, "median_lifetime_ps": 3.2, "percent_of_heat_capacity_that_carries_half_the_heat": 0.43}, "frequency_below_which_heat_is_carried_cm-1": {"50%": 68, "90%": 151}, "percent_of_heat_by_frequency_cm-1": {"0 to 50": 31, "50 to 75": 24, "75 to 100": 19, "100 to 125": 10, "125 to 150": 6, "150 to 175": 2, "175 to 200": 1, "200 to 225": 1, "225 to 250": 1, "over 250": 5}, "percent_of_heat_by_branch": {"1": 21, "2": 30, "3": 22, "4": 4, "5": 5, "6": 2, "7 to 48": 15}, "modes_that_carry_the_most_heat": [{"branch": 3, "at": "q = (0, 1/11, 0)", "equivalent_wavevectors": 2, "frequency_cm-1": 41, "speed_km_per_s": 6.5, "lifetime_ps": 13, "percent_of_heat": 3.7}, {"branch": 2, "at": "q = (0, 1/11, 0)", "equivalent_wavevectors": 2, "frequency_cm-1": 26, "speed_km_per_s": 4.2, "lifetime_ps": 28, "percent_of_heat": 3.1}, {"branch": 1, "at": "q = (1/9, 0, 0)", "equivalent_wavevectors": 2, "frequency_cm-1": 26, "speed_km_per_s": 3.5, "lifetime_ps": 27, "percent_of_heat": 2.5}, {"branch": 2, "at": "q = (1/9, 0, −1/5)", "equivalent_wavevectors": 2, "frequency_cm-1": 30, "speed_km_per_s": 3.8, "lifetime_ps": 22, "percent_of_heat": 2.5}, {"branch": 3, "at": "q = (1/9, 1/11, −1/5)", "equivalent_wavevectors": 4, "frequency_cm-1": 63, "speed_km_per_s": 6.0, "lifetime_ps": 5.3, "percent_of_heat": 2.4}, {"branch": 3, "at": "q = (1/9, 1/11, 0)", "equivalent_wavevectors": 4, "frequency_cm-1": 61, "speed_km_per_s": 5.9, "lifetime_ps": 5.2, "percent_of_heat": 2.2}, {"branch": 2, "at": "q = (1/9, 0, 0)", "equivalent_wavevectors": 2, "frequency_cm-1": 29, "speed_km_per_s": 3.8, "lifetime_ps": 20, "percent_of_heat": 2.1}, {"branch": 3, "at": "q = (1/9, 0, −1/5)", "equivalent_wavevectors": 2, "frequency_cm-1": 45, "speed_km_per_s": 5.8, "lifetime_ps": 7.0, "percent_of_heat": 1.8}], "heat_capacity_weighted_anharmonic_linewidth_percent_of_frequency": 4.7, "cubic_forces_at_classical_thermal_displacements_percent_of_harmonic": 21, "four_phonon_percent_of_heat_carrying_phonons_scattering": 10, "tunnelling_percent_of_conductivity": 21}, "ground_state": {"method": "r²SCAN", "program": "dft", "energy_above_hull_meV_per_atom": 0, "magnetic_order": "none"}, "notes_on_the_results": {"notes": ["The direction of the lowest principal value lies 12° from the normal to a and b.", "The conductivity would be 9% higher without four-phonon scattering, and unchanged in the relaxation-time approximation.", "Our own correction for the longest sound waves, which phono3py's mesh samples poorly, gives 12% of the conductivity.", "The grains' walls are taken to scatter every phonon. The conductivity in grains includes 0.43 W/(m K) of tunnelling, which was calculated again with the walls' scattering added to the modes' widths. The values by axis within one grain include tunnelling.", "Tunnelling isn't calculated again for the mean values without four-phonon scattering and with one isotope of each element, but is held at 0.43 W/(m K).", "By the fitted force constants, the lowest optical mode at Γ is 87 cm⁻¹, moving the atoms mostly along b, with 81% of its kinetic energy on P (60% on P2 and 21% on P1) and 19% on Li (11% on Li2); and the lowest mode of the waves that double the cell, at q = (0, 0, 1/2), is 58 cm⁻¹, with 82% of its kinetic energy on P (46% on P2 and 35% on P1) and 18% on Li. A mode can be low because its atoms are heavy, so these shares needn't show which atom is held most loosely.", "At 300 K its phonons are strongly damped. Heat then also shifts their frequencies, which is left out, and can change the value by a third or more.", "A separate calculation of its harmonic spectrum, by frozen waves, found no imaginary mode at its own wavevectors."]}, "run_times": {"this_property": ["Drawing of randomly displaced supercells: 2 s on 4 vCPUs (AMD EPYC).", "r²SCAN single point, 90 runs: from 6 s (64 atoms, 8 k-points) to 17 s (80 atoms, 12 k-points) on 16 vCPUs (AMD EPYC), summing to 16 min.", "r²SCAN DFPT permittivity and Born charges with their ground state (16 atoms, 100 k-points, further k-points of its own for the field's response): 23 s on 16 vCPUs (AMD EPYC).", "phono3py and FourPhonon, phonon Boltzmann transport with three-phonon scattering and randomly sampled four-phonon processes, after a fit of force constants to given forces (16 atoms, 495 three-phonon q-points): 4.7 min on 16 vCPUs (Intel Xeon).", "Together these used 5.5 vCPU-hours."]}}